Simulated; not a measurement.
{"formula": "CsAg5F8", "space_group": "C2/m", "property": "orbital make-up of the electronic states", "method": {"name": "r²SCAN, with Löwdin's projections of the states", "program": "our DFT code", "known_error": "In our tests on 61 crystals, our DFT code and VASP agreed within 0.05 eV on a centre and 1 point on a share nine times in ten, but another choice of orbitals often changes a share by 10 to 60% of itself, and typically moves a centre by 0.1 eV, or by 0.3 for an early metal's d and 0.7 for a metal's p."}, "notes": ["Our DFT code projects the states on free atoms' orbitals, made orthogonal by Löwdin's method, and our own script averages over energy, so counts and shares are approximate.", "A shell's centre is the mean energy of the middle 80% of its filled states, over all its element's atoms, and its marks are the means around their 10% and 90% points. Its count includes its share of the bonds, so a formally empty shell has one too.", "What a shell has below the lowest energy that is counted, as in the 2s bands of N, O and F, is left out, so its count can be short.", "Energies are from the Fermi level, and states are counted down to −12 eV, or −17 for Cs 5p. A shell may have gaps between its marks, so its centre is a mean and needn't be a level. Weight in a distant band can pull a mark far out, and the centre too.", "Densities of states are of both spins, and are converged to about 5%, except beside narrow peaks and in dips. Those at the Fermi level are averaged over about 0.1 eV, so beside a steep edge they take in its tail.", "The empty d shell of Cs isn't projected on, though those of Ca, Sr and Ba are. So the other atoms' figures take in part of that weight, and can read up to about a fifth higher than they would beside one of those three.", "The rest of the states lies in shells that aren't named, such as most elements' outer s, or in no orbital, as between the atoms. Most metals' empty p shells aren't projected on, so their neighbours' counts and shares take in part of that weight.", "These states are calculated without spin–orbit coupling, which would split Cs 5p.", "The remaining notes are on the crystal's structure and ground state.", "Without a U, r²SCAN can turn an insulating oxide or halide with moments into a metal.", "r²SCAN can give a metal moments that are too large, or that the real one lacks, and can choose the wrong order."], "caution": "The crystal's structure or ground state is in some doubt; see the notes after the results.", "values": {"filled_shells": {"Cs 5p": {"electrons_per_atom": 6.0, "centre_eV": -7.06, "lower_mark_eV": -7.7, "upper_mark_eV": -5.7}, "Ag 4d": {"electrons_per_atom": 9.7, "centre_eV": -1.98, "lower_mark_eV": -4.6, "upper_mark_eV": -0.7}, "F 2p": {"electrons_per_atom": 5.7, "centre_eV": -3.87, "lower_mark_eV": -5.2, "upper_mark_eV": -1.3}}, "states_at_the_fermi_level_per_eV_per_atom": 0.22, "mean_states_per_eV_per_atom_in_ranges_from_the_fermi_level": {"−1.5 to 0 eV": 1.2, "−0.3 to 0 eV": 0.27, "0 to 0.3 eV": 0.41, "0 to 1.5 eV": 0.095}, "shares_at_the_fermi_level_percent": {"Ag 4d": 64, "F 2p": 33, "the rest": 3}, "states_at_the_fermi_level_per_eV_per_atom_of_its_element": {"Ag 4d": 0.4, "F 2p": 0.13}}, "structure": {"cell": {"a": 16.504, "b": 3.669, "c": 7.913, "beta": 106.19}, "sites": [["Cs", "2a", 0, 0, 0], ["Ag", "2d", 0, 0.5, 0.5], ["Ag", "4i", 0.1614, 0, 0.4303], ["Ag", "4i", 0.1995, 0, 0.8297], ["F", "4i", 0.0736, 0, 0.6657], ["F", "4i", 0.2849, 0, 0.3492], ["F", "4i", 0.3279, 0, 0.9928], ["F", "4i", 0.4274, 0, 0.6884]], "relaxed_in": "r²SCAN", "starting_structure": "a calculated one from the Alexandria database"}, "ground_state": {"method": "r²SCAN", "program": "our DFT code", "energy_above_hull_meV_per_atom": 64, "magnetic_order": "ferromagnetic", "kind_of_order_is_decided_in_this_method": false}, "notes_on_the_results": {"notes": ["Within 1.5 eV of the Fermi level the density of states, per eV and atom and averaged over about 0.1 eV, is highest (2.22) at −1.40 eV. It stays above half of that from −1.68 to −0.98 eV, which reaches beyond those 1.5 eV. Within 1.5 eV of the Fermi level it is lowest (0.000) at +1.05 eV.", "The remaining notes are on the crystal's structure and ground state.", "The magnetic order is undecided, since the lowest states are too close to rank with confidence.", "The ground state's Fermi level lies about 0.4 eV below a gap of about 1.4 eV, with 2 holes between them for every 14 atoms."]}, "run_times": {"this_property": ["Our DFT code, r²SCAN single point with density of states (14 atoms, 500 k-points, 2,916-point k-mesh for the density of states, spin-polarised): 4.5 min on 16 vCPUs (Intel Xeon)."]}}